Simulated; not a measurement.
{"material": "amorphous Zr₀.₆Si₀.₄O₂ on InGaAs₂", "family": "amorphous insulators on silicon, germanium and other cubic channels", "design": {"channel": "InGaAs2", "host": "Zr", "guest": "Si", "share": 0.4, "nitrogen": 0}, "what": "one periodic stack of amorphous Zr₀.₆Si₀.₄O₂ and InGaAs₂(001), with two interfaces", "formula": "Ga24In24Zr30As40O112Si20", "method": "A stack is periodic, with two abrupt interfaces on InGaAs₂(001), and has no native oxide, interlayer, hydrogen or fixed charge. Both of the channel's faces end in Ga and In. The insulator has just enough extra anions to take the electrons of the faces' cut bonds. The channel is an unstrained, ordered cell of eight atoms, and not a random alloy. The insulator was melted and quenched between the faces by the learned potential PET-MAD, with every mass set to 25 u, under restraints that keep the channel whole, its back bonds free of anions, the anions apart and the film unpolarised. Then r²SCAN relaxed it for up to about eight steps at one k-point, with the channel's inner planes held, and lined up the two sides by the potentials at their atoms. The insulator's edges are medians over 6 cells of the glass alone, which PET-MAD quenched and r²SCAN relaxed. They are from PBE0 with 1/ε∞ of exact exchange, in one snapshot of PET-MAD's zero-point and 300 K vibrations. The channel's edges are HSE06's at r²SCAN's lattice, with the valence edge raised as spin–orbit coupling raises r²SCAN's. The code is our DFT code, but for the channel's lattice and spin–orbit shift and the glass's ε∞, which are VASP's.", "check_against_measurements": {"summary": "This method failed its check, against internal photoemission from one group on 12 channels and photoemission from seven groups on silicon. Between channels, a change in the insulator's conduction edge over the channel's valence edge was 0.68 eV off (root mean square), where 0.5 was allowed and predicting no change gives 0.70. A change of insulator was 0.69 eV off for electrons, against 0.64, and 0.87 for holes, against 0.92. Without silica, both were about twice as far off as predicting no change. Against internal photoemission, the conduction edges of insulators other than silica lay 0.5 eV too low on silicon, on average, and 0.5 eV too high on germanium. Barriers for holes were 0.7 eV too high on average, and Al₂O₃'s and HfO₂'s on silicon 0.9 to 2.3 eV too high. Nine of the alloy channels weren't compared, SiGe among them. The channel's gap, which the barrier for electrons subtracts, is unchecked, as are the density, the permittivity and the bonds.", "properties": {}}, "caveats": ["The potential feels no long-range field, and it sets where the ions near the interface end up, and so the interface's dipole. Melting eight pairs again in r²SCAN moved their mean barriers by up to 0.7 eV, and the standard errors leave that out.", "A stack has a gap if r²SCAN gives it over 0.3 eV at its one k-point. The others are averaged in, and the mean is unsound if they are the majority.", "By our own rule, a cell is partly crystallised if its cations' strongest Bragg peak is over half a perfect crystal's. Glassy ones have 0.15 to 0.4 of it, and some lie between.", "The hybrid's gaps of these glasses can miss those of real films by about 2 eV either way. Silica's is 9.9 eV against a measured 8.9 (Afanas'ev and Stesmans, 2000)."], "this_stack": {"electron_barrier_ev": 3.437, "hole_barrier_ev": 2.771, "r2scan_gap_at_one_k_point_ev": 1.472}, "mean_of_all_stacks": {"electron_barrier_ev": 3.076, "hole_barrier_ev": 3.131, "percent_with_a_gap": 100.0}, "partly_crystallised": false, "strongest_bragg_peak_of_the_cations": 0.198, "mean_atom_of_the_channel_faces": {"bonds_to_insulator_anions": 2.125, "bonds_to_insulator_cations": 0.0, "bonds_along_the_face": 0.0, "share_with_under_four_bonds": 0.125}, "largest_force_left_ev_angstrom": 0.084, "quench_ps": 13.8, "structure_from_learned_potential": {"lattice_angstrom": [[11.782, 0.0, 0.0], [0.0, 11.782, 0.0], [0.0, 0.0, 33.327]], "sites_fractional": [["Ga", 0.9946, 0.9999, 0.4699], ["In", 0.2048, 0.2084, 0.4483], ["Ga", 0.0043, 0.4964, 0.4463], ["In", 0.242, 0.7082, 0.4301], ["Ga", 0.4963, 0.0031, 0.4217], ["In", 0.779, 0.2634, 0.4438], ["Ga", 0.4971, 0.4921, 0.4368], ["In", 0.7945, 0.766, 0.4445], ["As", 0.1029, 0.3584, 0.3988], ["As", 0.3617, 0.1334, 0.3935], ["As", 0.1094, 0.8702, 0.4035], ["As", 0.4003, 0.6191, 0.3885], ["As", 0.6242, 0.3677, 0.3998], ["As", 0.897, 0.1101, 0.4056], ["As", 0.6235, 0.8637, 0.3954], ["As", 0.8893, 0.6213, 0.3952], ["Ga", 0.994, 0.2399, 0.3542], ["In", 0.2381, 0.9867, 0.3537], ["Ga", 0.0042, 0.7537, 0.3534], ["In", 0.2439, 0.4888, 0.3547], ["Ga", 0.4987, 0.2515, 0.3535], ["In", 0.7547, 0.0041, 0.3548], ["Ga", 0.5041, 0.7551, 0.3497], ["In", 0.7468, 0.4997, 0.3532], ["As", 0.1151, 0.125, 0.3093], ["As", 0.385, 0.375, 0.3093], ["As", 0.1151, 0.625, 0.3093], ["As", 0.385, 0.875, 0.3093], ["As", 0.6151, 0.125, 0.3093], ["As", 0.885, 0.375, 0.3093], ["As", 0.6151, 0.625, 0.3093], ["As", 0.885, 0.875, 0.3093], ["Ga", 0.0, 0.0, 0.2651], ["In", 0.25, 0.25, 0.2651], ["Ga", 0.0, 0.5, 0.2651], ["In", 0.25, 0.75, 0.2651], ["Ga", 0.5, 0.0, 0.2651], ["In", 0.75, 0.25, 0.2651], ["Ga", 0.5, 0.5, 0.2651], ["In", 0.75, 0.75, 0.2651], ["As", 0.1151, 0.375, 0.2209], ["As", 0.385, 0.125, 0.2209], ["As", 0.1151, 0.875, 0.2209], ["As", 0.385, 0.625, 0.2209], ["As", 0.6151, 0.375, 0.2209], ["As", 0.885, 0.125, 0.2209], ["As", 0.6151, 0.875, 0.2209], ["As", 0.885, 0.625, 0.2209], ["Ga", 0.0, 0.25, 0.1768], ["In", 0.25, 0.0, 0.1768], ["Ga", 0.0, 0.75, 0.1768], ["In", 0.25, 0.5, 0.1768], ["Ga", 0.5, 0.25, 0.1768], ["In", 0.75, 0.0, 0.1768], ["Ga", 0.5, 0.75, 0.1768], ["In", 0.75, 0.5, 0.1768], ["As", 0.1151, 0.125, 0.1326], ["As", 0.385, 0.375, 0.1326], ["As", 0.1151, 0.625, 0.1326], ["As", 0.385, 0.875, 0.1326], ["As", 0.6151, 0.125, 0.1326], ["As", 0.885, 0.375, 0.1326], ["As", 0.6151, 0.625, 0.1326], ["As", 0.885, 0.875, 0.1326], ["Ga", 0.0004, 0.001, 0.0892], ["In", 0.2509, 0.248, 0.089], ["Ga", 0.0052, 0.4965, 0.0887], ["In", 0.2533, 0.747, 0.0875], ["Ga", 0.5044, 0.9954, 0.0892], ["In", 0.7571, 0.248, 0.089], ["Ga", 0.4999, 0.5036, 0.0907], ["In", 0.7527, 0.7464, 0.0869], ["As", 0.1278, 0.378, 0.0426], ["As", 0.3858, 0.1172, 0.0474], ["As", 0.1235, 0.8839, 0.0454], ["As", 0.397, 0.6266, 0.0433], ["As", 0.6224, 0.3857, 0.0504], ["As", 0.8996, 0.1332, 0.0441], ["As", 0.621, 0.8783, 0.0412], ["As", 0.8855, 0.6104, 0.0433], ["Ga", 0.0413, 0.2347, 0.9983], ["In", 0.2642, 0.9998, 0.9969], ["Ga", 0.9974, 0.7558, 0.0116], ["In", 0.2932, 0.4722, 0.0021], ["Ga", 0.505, 0.2532, 0.0138], ["In", 0.7412, 0.0315, 0.0038], ["Ga", 0.4897, 0.769, 0.9978], ["In", 0.737, 0.4985, 0.9967], ["O", 0.5109, 0.3192, 0.5099], ["O", 0.2931, 0.0354, 0.5976], ["O", 0.4817, 0.2394, 0.6542], ["O", 0.9412, 0.8293, 0.6312], ["O", 0.217, 0.8655, 0.7093], ["O", 0.0147, 0.3461, 0.6179], ["O", 0.3963, 0.4207, 0.8634], ["Zr", 0.7692, 0.1062, 0.5375], ["O", 0.711, 0.4872, 0.8099], ["O", 0.9766, 0.7858, 0.9606], ["O", 0.84, 0.01, 0.8733], ["Si", 0.4941, 0.5707, 0.6247], ["O", 0.8412, 0.3016, 0.729], ["O", 0.2126, 0.4695, 0.5902], ["O", 0.6176, 0.0347, 0.6437], ["O", 0.3583, 0.8464, 0.9833], ["O", 0.21, 0.7998, 0.633], ["O", 0.9434, 0.9013, 0.7578], ["Si", 0.8373, 0.2053, 0.6933], ["O", 0.9996, 0.3139, 0.7843], ["O", 0.243, 0.282, 0.9177], ["Zr", 0.6273, 0.1956, 0.6297], ["O", 0.1235, 0.084, 0.4827], ["O", 0.7936, 0.0849, 0.7083], ["O", 0.5089, 0.5492, 0.5748], ["O", 0.7598, 0.2695, 0.6597], ["O", 0.4421, 0.4617, 0.6478], ["Si", 0.7818, 0.6003, 0.7924], ["O", 0.5293, 0.0966, 0.8252], ["O", 0.7988, 0.6624, 0.6777], ["Zr", 0.3407, 0.833, 0.921], ["O", 0.6932, 0.6697, 0.7655], ["O", 0.9548, 0.8367, 0.4783], ["O", 0.8319, 0.0212, 0.9525], ["O", 0.8464, 0.0858, 0.5952], ["O", 0.9539, 0.6148, 0.4789], ["O", 0.3112, 0.7152, 0.5564], ["O", 0.615, 0.1608, 0.9866], ["O", 0.1718, 0.5472, 0.4565], ["Zr", 0.2423, 0.9659, 0.6476], ["Si", 0.2296, 0.6019, 0.7681], ["Zr", 0.7943, 0.9698, 0.7533], ["Zr", 0.9908, 0.2001, 0.5938], ["O", 0.632, 0.5889, 0.8925], ["O", 0.5593, 0.7798, 0.5399], ["O", 0.4414, 0.9046, 0.8811], ["O", 0.149, 0.135, 0.9787], ["Zr", 0.7245, 0.1024, 0.8338], ["O", 0.8483, 0.4255, 0.8978], ["Si", 0.6401, 0.6901, 0.9255], ["Zr", 0.4539, 0.0674, 0.8783], ["Zr", 0.9558, 0.6707, 0.6601], ["O", 0.3031, 0.5341, 0.8017], ["O", 0.6998, 0.1881, 0.4917], ["Si", 0.2545, 0.7831, 0.519], ["Si", 0.3991, 0.3356, 0.6358], ["O", 0.1023, 0.6411, 0.9225], ["O", 0.0386, 0.1291, 0.7406], ["O", 0.331, 0.1652, 0.7823], ["O", 0.5899, 0.3654, 0.9076], ["O", 0.9559, 0.4822, 0.5458], ["O", 0.6849, 0.145, 0.7747], ["O", 0.3927, 0.9147, 0.6658], ["O", 0.8195, 0.6819, 0.829], ["O", 0.2043, 0.5826, 0.6618], ["O", 0.0596, 0.0254, 0.5822], ["O", 0.8825, 0.5377, 0.7678], ["Zr", 0.3924, 0.3553, 0.9187], ["O", 0.9576, 0.1774, 0.6688], ["O", 0.6339, 0.0896, 0.8906], ["O", 0.0476, 0.6174, 0.6044], ["O", 0.8998, 0.0317, 0.5129], ["O", 0.3411, 0.7403, 0.4836], ["Zr", 0.3319, 0.7429, 0.6858], ["Si", 0.8703, 0.3307, 0.9321], ["O", 0.8271, 0.2072, 0.9113], ["Zr", 0.713, 0.3255, 0.7747], ["O", 0.2893, 0.1257, 0.8594], ["O", 0.4645, 0.1954, 0.921], ["O", 0.6827, 0.4927, 0.707], ["O", 0.7412, 0.4255, 0.5308], ["O", 0.9704, 0.802, 0.8832], ["O", 0.1374, 0.5126, 0.7504], ["O", 0.7661, 0.3462, 0.9644], ["O", 0.1302, 0.728, 0.511], ["O", 0.7661, 0.877, 0.562], ["O", 0.3387, 0.1715, 0.5287], ["O", 0.555, 0.3178, 0.7617], ["Zr", 0.6395, 0.2157, 0.9298], ["O", 0.7394, 0.9334, 0.8119], ["Zr", 0.5557, 0.9367, 0.6873], ["Si", 0.9388, 0.5909, 0.5752], ["Si", 0.0544, 0.7734, 0.9202], ["O", 0.54, 0.5696, 0.482], ["O", 0.3591, 0.4196, 0.4431], ["Si", 0.2199, 0.5839, 0.9069], ["O", 0.7122, 0.7908, 0.9034], ["O", 0.2684, 0.3193, 0.6469], ["O", 0.6229, 0.207, 0.5682], ["O", 0.4889, 0.0543, 0.471], ["O", 0.3964, 0.6668, 0.63], ["O", 0.936, 0.7117, 0.548], ["Si", 0.2425, 0.1899, 0.8178], ["Zr", 0.8174, 0.8289, 0.8596], ["O", 0.1613, 0.7138, 0.7846], ["O", 0.1912, 0.5053, 0.8686], ["O", 0.5103, 0.0427, 0.7281], ["O", 0.8405, 0.5732, 0.6076], ["Zr", 0.2101, 0.0665, 0.5479], ["O", 0.3259, 0.5018, 0.5176], ["Zr", 0.7455, 0.4808, 0.6534], ["O", 0.1428, 0.2301, 0.5642], ["O", 0.6475, 0.3894, 0.6137], ["Si", 0.2815, 0.4464, 0.8379], ["O", 0.7049, 0.8445, 0.4862], ["O", 0.0202, 0.0931, 0.9091], ["Zr", 0.4607, 0.6498, 0.5245], ["O", 0.1658, 0.8549, 0.9216], ["O", 0.4167, 0.3301, 0.586], ["Zr", 0.2252, 0.6443, 0.6065], ["O", 0.2037, 0.3441, 0.4924], ["O", 0.1151, 0.1381, 0.8131], ["Zr", 0.9144, 0.9224, 0.586], ["Zr", 0.2697, 0.3476, 0.5532], ["Si", 0.2672, 0.4599, 0.4758], ["O", 0.4215, 0.355, 0.9822], ["O", 0.3107, 0.6823, 0.8976], ["Zr", 0.5915, 0.3914, 0.5557], ["Si", 0.005, 0.1771, 0.7859], ["Zr", 0.6984, 0.4476, 0.8701], ["O", 0.9028, 0.3817, 0.476], ["O", 0.2307, 0.3255, 0.8237], ["O", 0.6962, 0.866, 0.7169], ["O", 0.3165, 0.6479, 0.7339], ["O", 0.6969, 0.6407, 0.9665], ["O", 0.244, 0.9151, 0.5233], ["Zr", 0.1846, 0.1285, 0.9162], ["O", 0.5178, 0.7434, 0.9431], ["O", 0.8875, 0.1179, 0.7999], ["Zr", 0.0906, 0.8214, 0.7462], ["O", 0.5059, 0.7583, 0.698], ["O", 0.3103, 0.0216, 0.9332], ["O", 0.9692, 0.4948, 0.6796], ["Si", 0.0749, 0.1788, 0.6972], ["O", 0.7148, 0.2839, 0.836], ["Si", 0.872, 0.3893, 0.5248], ["Zr", 0.9943, 0.4347, 0.7409], ["Si", 0.6594, 0.8708, 0.5306], ["O", 0.6134, 0.6051, 0.6442], ["Zr", 0.4986, 0.1582, 0.7697], ["Zr", 0.5093, 0.1524, 0.5167], ["Zr", 0.1309, 0.4248, 0.6513], ["Si", 0.8863, 0.0742, 0.9129], ["O", 0.8884, 0.2633, 0.5465], ["O", 0.9894, 0.3152, 0.9541], ["O", 0.6191, 0.0057, 0.5348], ["O", 0.1606, 0.0981, 0.6737], ["O", 0.0266, 0.7164, 0.7096], ["O", 0.0996, 0.3147, 0.7017], ["Si", 0.9953, 0.7236, 0.5031], ["O", 0.2844, 0.502, 0.9406], ["Zr", 0.6553, 0.6733, 0.7086]]}, "structure_after_r2scan": {"lattice_angstrom": [[11.782, 0.0, 0.0], [0.0, 11.782, 0.0], [0.0, 0.0, 33.327]], "sites_fractional": [["Ga", 0.9729, 0.0156, 0.4746], ["In", 0.1903, 0.2155, 0.4502], ["Ga", 0.9903, 0.5138, 0.4454], ["In", 0.2341, 0.7133, 0.4298], ["Ga", 0.4883, 0.0117, 0.4224], ["In", 0.7787, 0.2789, 0.4406], ["Ga", 0.4846, 0.4908, 0.4393], ["In", 0.788, 0.767, 0.4455], ["As", 0.0944, 0.3643, 0.3995], ["As", 0.3528, 0.1399, 0.394], ["As", 0.1034, 0.8711, 0.4019], ["As", 0.3951, 0.6213, 0.39], ["As", 0.6137, 0.3716, 0.3997], ["As", 0.8927, 0.1146, 0.4067], ["As", 0.6165, 0.8667, 0.3986], ["As", 0.8817, 0.6281, 0.3933], ["Ga", 0.9949, 0.24, 0.3545], ["In", 0.2376, 0.986, 0.3537], ["Ga", 0.0049, 0.7537, 0.3524], ["In", 0.2422, 0.4874, 0.3555], ["Ga", 0.4951, 0.2494, 0.3533], ["In", 0.7513, 0.0016, 0.3564], ["Ga", 0.5029, 0.7546, 0.3507], ["In", 0.7434, 0.4971, 0.3531], ["As", 0.1151, 0.125, 0.3093], ["As", 0.385, 0.375, 0.3093], ["As", 0.1151, 0.625, 0.3093], ["As", 0.385, 0.875, 0.3093], ["As", 0.6151, 0.125, 0.3093], ["As", 0.885, 0.375, 0.3093], ["As", 0.6151, 0.625, 0.3093], ["As", 0.885, 0.875, 0.3093], ["Ga", 0.0, 0.0, 0.2651], ["In", 0.25, 0.25, 0.2651], ["Ga", 0.0, 0.5, 0.2651], ["In", 0.25, 0.75, 0.2651], ["Ga", 0.5, 0.0, 0.2651], ["In", 0.75, 0.25, 0.2651], ["Ga", 0.5, 0.5, 0.2651], ["In", 0.75, 0.75, 0.2651], ["As", 0.1151, 0.375, 0.2209], ["As", 0.385, 0.125, 0.2209], ["As", 0.1151, 0.875, 0.2209], ["As", 0.385, 0.625, 0.2209], ["As", 0.6151, 0.375, 0.2209], ["As", 0.885, 0.125, 0.2209], ["As", 0.6151, 0.875, 0.2209], ["As", 0.885, 0.625, 0.2209], ["Ga", 0.0, 0.25, 0.1768], ["In", 0.25, 0.0, 0.1768], ["Ga", 0.0, 0.75, 0.1768], ["In", 0.25, 0.5, 0.1768], ["Ga", 0.5, 0.25, 0.1768], ["In", 0.75, 0.0, 0.1768], ["Ga", 0.5, 0.75, 0.1768], ["In", 0.75, 0.5, 0.1768], ["As", 0.1151, 0.125, 0.1326], ["As", 0.385, 0.375, 0.1326], ["As", 0.1151, 0.625, 0.1326], ["As", 0.385, 0.875, 0.1326], ["As", 0.6151, 0.125, 0.1326], ["As", 0.885, 0.375, 0.1326], ["As", 0.6151, 0.625, 0.1326], ["As", 0.885, 0.875, 0.1326], ["Ga", 0.9998, 0.001, 0.089], ["In", 0.2495, 0.2487, 0.0889], ["Ga", 0.0037, 0.4967, 0.0887], ["In", 0.252, 0.7481, 0.0874], ["Ga", 0.5037, 0.9948, 0.0888], ["In", 0.7562, 0.2486, 0.089], ["Ga", 0.4992, 0.5038, 0.0904], ["In", 0.7517, 0.7465, 0.0866], ["As", 0.1216, 0.3749, 0.0423], ["As", 0.3813, 0.114, 0.0474], ["As", 0.1214, 0.8836, 0.0447], ["As", 0.3943, 0.6259, 0.043], ["As", 0.6189, 0.383, 0.05], ["As", 0.8967, 0.1319, 0.0439], ["As", 0.6171, 0.8759, 0.0404], ["As", 0.8823, 0.6075, 0.0427], ["Ga", 0.0364, 0.2306, 0.9975], ["In", 0.2609, 0.9982, 0.9954], ["Ga", 0.9941, 0.7544, 0.0118], ["In", 0.2881, 0.4694, 0.0033], ["Ga", 0.4999, 0.2503, 0.0139], ["In", 0.7372, 0.0301, 0.0036], ["Ga", 0.4848, 0.7667, 0.9967], ["In", 0.7332, 0.4941, 0.996], ["O", 0.499, 0.3206, 0.5066], ["O", 0.2708, 0.0412, 0.5998], ["O", 0.4828, 0.2471, 0.6488], ["O", 0.9238, 0.8437, 0.6323], ["O", 0.2104, 0.8724, 0.7107], ["O", 0.0041, 0.3613, 0.6196], ["O", 0.3902, 0.4274, 0.8647], ["Zr", 0.7525, 0.1274, 0.5356], ["O", 0.7229, 0.4704, 0.8095], ["O", 0.9693, 0.7843, 0.9611], ["O", 0.8331, 0.0031, 0.8748], ["Si", 0.4849, 0.5816, 0.6227], ["O", 0.8378, 0.3063, 0.7293], ["O", 0.1981, 0.4819, 0.5912], ["O", 0.6083, 0.0389, 0.6427], ["O", 0.3542, 0.845, 0.9822], ["O", 0.1957, 0.808, 0.6348], ["O", 0.9337, 0.9169, 0.758], ["Si", 0.8301, 0.2134, 0.6931], ["O", 0.9914, 0.3356, 0.7857], ["O", 0.2376, 0.2817, 0.9171], ["Zr", 0.6308, 0.1971, 0.627], ["O", 0.1022, 0.0983, 0.4859], ["O", 0.7829, 0.0932, 0.7073], ["O", 0.497, 0.5593, 0.573], ["O", 0.7556, 0.2795, 0.6589], ["O", 0.4388, 0.4695, 0.6457], ["Si", 0.7717, 0.5944, 0.7917], ["O", 0.5206, 0.0907, 0.8267], ["O", 0.7898, 0.667, 0.6792], ["Zr", 0.3333, 0.8265, 0.9201], ["O", 0.6729, 0.6571, 0.7668], ["O", 0.9473, 0.8534, 0.4767], ["O", 0.8376, 0.0126, 0.9545], ["O", 0.8158, 0.1097, 0.597], ["O", 0.9337, 0.6358, 0.4777], ["O", 0.296, 0.7281, 0.5565], ["O", 0.6084, 0.1571, 0.986], ["O", 0.1558, 0.5554, 0.4569], ["Zr", 0.2303, 0.9716, 0.6515], ["Si", 0.2212, 0.6135, 0.7701], ["Zr", 0.7782, 0.9728, 0.7522], ["Zr", 0.9705, 0.2181, 0.5956], ["O", 0.624, 0.5864, 0.8908], ["O", 0.54, 0.7937, 0.5389], ["O", 0.4293, 0.8984, 0.8795], ["O", 0.1448, 0.1324, 0.9776], ["Zr", 0.7112, 0.0882, 0.8382], ["O", 0.8367, 0.4171, 0.8981], ["Si", 0.6336, 0.6854, 0.9246], ["Zr", 0.4425, 0.0616, 0.8795], ["Zr", 0.944, 0.6849, 0.66], ["O", 0.2926, 0.5462, 0.8044], ["O", 0.7019, 0.2007, 0.4876], ["Si", 0.2373, 0.7951, 0.5192], ["Si", 0.3965, 0.3433, 0.6329], ["O", 0.0947, 0.6366, 0.9247], ["O", 0.0239, 0.1468, 0.7431], ["O", 0.3256, 0.1635, 0.782], ["O", 0.5817, 0.3666, 0.9104], ["O", 0.9415, 0.5007, 0.5449], ["O", 0.6803, 0.121, 0.7773], ["O", 0.3832, 0.9177, 0.6652], ["O", 0.8066, 0.6752, 0.829], ["O", 0.2022, 0.5925, 0.6623], ["O", 0.0338, 0.0461, 0.5858], ["O", 0.8767, 0.5559, 0.764], ["Zr", 0.3868, 0.3563, 0.9193], ["O", 0.9524, 0.1858, 0.6695], ["O", 0.622, 0.0764, 0.8936], ["O", 0.0369, 0.6374, 0.6033], ["O", 0.8845, 0.0314, 0.5206], ["O", 0.3259, 0.7545, 0.484], ["Zr", 0.3223, 0.7455, 0.6866], ["Si", 0.8621, 0.323, 0.9324], ["O", 0.819, 0.198, 0.9126], ["Zr", 0.7298, 0.2988, 0.7811], ["O", 0.2824, 0.127, 0.8585], ["O", 0.4571, 0.1951, 0.9205], ["O", 0.6652, 0.4987, 0.7019], ["O", 0.7271, 0.4392, 0.5272], ["O", 0.9663, 0.7943, 0.8832], ["O", 0.1319, 0.5242, 0.7509], ["O", 0.7597, 0.3385, 0.9651], ["O", 0.1158, 0.735, 0.5106], ["O", 0.741, 0.8792, 0.569], ["O", 0.3174, 0.1785, 0.5306], ["O", 0.5728, 0.3036, 0.764], ["Zr", 0.6304, 0.2129, 0.9295], ["O", 0.7394, 0.9272, 0.8128], ["Zr", 0.5461, 0.9382, 0.6857], ["Si", 0.9276, 0.6096, 0.5745], ["Si", 0.048, 0.7692, 0.9213], ["O", 0.5253, 0.5699, 0.4847], ["O", 0.3427, 0.4254, 0.4447], ["Si", 0.2107, 0.5789, 0.9082], ["O", 0.707, 0.7864, 0.9034], ["O", 0.2656, 0.3267, 0.6446], ["O", 0.6074, 0.216, 0.5655], ["O", 0.472, 0.0642, 0.4716], ["O", 0.3867, 0.6761, 0.6288], ["O", 0.921, 0.7298, 0.5476], ["Si", 0.2382, 0.1944, 0.8174], ["Zr", 0.8133, 0.8208, 0.8596], ["O", 0.1504, 0.725, 0.7855], ["O", 0.1804, 0.4999, 0.8701], ["O", 0.5039, 0.0434, 0.7272], ["O", 0.8318, 0.5893, 0.6076], ["Zr", 0.1855, 0.0764, 0.5516], ["O", 0.3087, 0.5123, 0.5183], ["Zr", 0.7327, 0.4898, 0.6498], ["O", 0.1243, 0.243, 0.5661], ["O", 0.6444, 0.3965, 0.6085], ["Si", 0.2756, 0.4517, 0.8389], ["O", 0.7066, 0.8406, 0.4909], ["O", 0.0153, 0.0897, 0.9078], ["Zr", 0.4454, 0.6618, 0.5242], ["O", 0.1594, 0.8505, 0.9224], ["O", 0.4064, 0.3432, 0.5828], ["Zr", 0.2139, 0.6566, 0.6065], ["O", 0.1868, 0.3531, 0.4942], ["O", 0.1057, 0.1537, 0.8141], ["Zr", 0.8862, 0.9422, 0.5891], ["Zr", 0.2511, 0.3579, 0.5546], ["Si", 0.2503, 0.468, 0.477], ["O", 0.4148, 0.3525, 0.9829], ["O", 0.3015, 0.6761, 0.8974], ["Zr", 0.577, 0.4023, 0.552], ["Si", 0.9957, 0.1991, 0.7883], ["Zr", 0.6885, 0.4426, 0.8702], ["O", 0.8948, 0.3982, 0.4752], ["O", 0.2342, 0.3308, 0.8215], ["O", 0.6857, 0.8679, 0.717], ["O", 0.3095, 0.6577, 0.7362], ["O", 0.6908, 0.6346, 0.9652], ["O", 0.219, 0.9263, 0.5247], ["Zr", 0.1785, 0.1288, 0.9152], ["O", 0.5115, 0.7385, 0.9422], ["O", 0.8717, 0.1566, 0.8038], ["Zr", 0.0808, 0.8339, 0.7471], ["O", 0.4958, 0.7602, 0.6975], ["O", 0.3055, 0.0204, 0.9313], ["O", 0.9737, 0.51, 0.6795], ["Si", 0.0673, 0.1894, 0.6996], ["O", 0.6956, 0.2704, 0.8422], ["Si", 0.8595, 0.4062, 0.5236], ["Zr", 0.9883, 0.4506, 0.7399], ["Si", 0.6486, 0.878, 0.5325], ["O", 0.6058, 0.617, 0.6406], ["Zr", 0.495, 0.1539, 0.7707], ["Zr", 0.4851, 0.1581, 0.5185], ["Zr", 0.1277, 0.4344, 0.6523], ["Si", 0.8827, 0.0677, 0.914], ["O", 0.8755, 0.2812, 0.5459], ["O", 0.983, 0.3094, 0.9533], ["O", 0.6126, 0.0149, 0.5323], ["O", 0.1556, 0.105, 0.6793], ["O", 0.0188, 0.7323, 0.7089], ["O", 0.0954, 0.3247, 0.7021], ["Si", 0.981, 0.7411, 0.5031], ["O", 0.2769, 0.4992, 0.9419], ["Zr", 0.6436, 0.672, 0.7091]]}, "definitions": "The barrier for holes is the channel's valence edge less the insulator's, and that for electrons is the insulator's conduction edge less the channel's. By our own rule, the glass's valence edge passes over one filled level for every 20 anions, which in oxides usually puts it 0.2 to 0.7 eV under the highest, and with nitrogen can put it further. Its conduction edge passes over up to as many empty levels that are spread over fewer than ten atoms.", "run_times": ["r²SCAN and HSE06 on the channel's crystal in our DFT code (8 atoms): 279 s on 16 vCPUs (AMD EPYC).", "melt, quench and vibrations of the glass with PET-MAD, 6 runs (105 atoms): 1,181 to 1,304 s each on 4 vCPUs (Intel Xeon).", "r²SCAN relaxation of the glass in our DFT code, 6 runs (105 atoms): 92 to 478 s each on 16 vCPUs (AMD EPYC, Intel Xeon).", "levels of the glass in our DFT code, once with HSE06 and twice with dielectric-dependent PBE0, 6 runs (105 atoms): 206 to 408 s each on 16 vCPUs (AMD EPYC, Intel Xeon).", "melt and quench of the insulator on the channel with PET-MAD, 10 runs (250 atoms): 950 to 1,869 s each on 16 vCPUs (AMD EPYC, Intel Xeon).", "r²SCAN relaxation of the stack in our DFT code, 10 runs (250 atoms): 314 to 780 s each on 16 vCPUs (AMD EPYC, Intel Xeon)."]}